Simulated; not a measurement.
{"formula": "AgGaS2", "space_group": "I-42d", "property": "the elastic constants, and the bulk, shear and Young's moduli", "method": {"name": "small strains, starting from the crystal as relaxed in SCAN", "program": "VASP 6.6.1", "run_in": "SCAN", "as_run": ["VASP strained the relaxed crystal, in SCAN."], "in_general": "The cell is strained slightly along each independent direction, its atoms are relaxed, and the elastic constants are read from the stresses, in the ground state's own method and magnetic order. The moduli are Hill's means for a dense polycrystal at 0 K. They say how a perfect crystal gives at first, and nothing of when it yields or breaks. Our DFT code, VASP or ABINIT gives the forces and stresses, and our own scripts fit the constants to them. Outside our DFT code they also relax the atoms, and they correct VASP's stress for its cutoff."}, "notes": ["VASP strained the relaxed crystal, in SCAN."], "values": {"bulk_modulus_in_GPa": 70, "shear_modulus_in_GPa": 20, "Young's_modulus_in_GPa": 55}, "structure": {"cell": {"a": 5.733, "c": 10.399}, "sites": [["Ag", "4a", 0, 0, 0], ["Ga", "4b", 0, 0, 0.5], ["S", "8d", 0.2881, 0.25, 0.125]], "relaxed_in": "SCAN", "starting_structure": "a measured one from the Crystallography Open Database"}, "notes_on_the_results": {"notes": ["Elastic constants in GPa (atoms relaxed under strains of about 1%, x along a and y in the plane of a and b): C₁₁ = 90.3, C₁₂ = 63.2, C₁₃ = 60.6, C₃₃ = 80.1, C₄₄ = 24.1, C₆₆ = 34.3.", "A polycrystal, by Hill's mean: bulk modulus 69.7 GPa, shear modulus 20.1 GPa, Young's modulus 54.9 GPa, Poisson's ratio 0.37."]}, "run_times": {"this_calculation": ["The learned potential PET-OMat, finite-difference Hessian to precondition DFT's relaxation, 5 runs (8 atoms): 7 to 12 s each on 4 vCPUs (Intel Xeon), summing to 55 s.", "VASP, SCAN relaxation in a fixed cell for the elastic constants, 5 runs (8 atoms, 5×5×5 k-mesh): from 5.0 min (2 steps) to 16 min (6 steps) on 16 vCPUs, summing to 55 min.", "Together these used 15 vCPU-hours."]}}